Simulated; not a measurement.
{"formula": "Al3Sn(BO3)4", "space_group": "R32", "property": "refractive index and optical absorption", "method": {"name": "r²SCAN by independent particles, moved to HSE06's gap, without excitons, local fields, phonons or spin–orbit coupling", "program": "dft", "known_error": "We have no test on magnets, and in our tests on 54 other crystals with direct gaps over 1.2 eV, it missed the refractive index measured below the gap by 3% on average."}, "notes": ["The onsets share the error of HSE06's gap. We have no test on such magnets, and in our tests on 44 magnetic insulators of 3d metals HSE06 missed the measured gap by 0.7 eV on average.", "The remaining notes are on the crystal's structure and ground state.", "r²SCAN can choose the wrong magnetic order, or give one to a crystal that really has none."], "caution": "Some of these results are doubtful; see the notes after them.", "structure": {"cell": {"a": 9.305, "c": 7.185}, "sites": [["Al", "9d", 0.5569, 0, 0], ["Sn", "3a", 0, 0, 0], ["B", "3b", 0, 0, 0.5], ["B", "9e", 0.4446, 0, 0.5], ["O", "9e", 0.5918, 0, 0.5], ["O", "9e", 0.8515, 0, 0.5], ["O", "18f", 0.0335, 0.2185, 0.1867]], "relaxed_in": "r²SCAN", "starting_structure": "a calculated one from the Alexandria database"}, "values": {"refractive_index_at_long_wavelengths": 2.2, "electronic_permittivity": 4.84, "refractive_index_at_589_nm": 1.64, "refractive_index_at_589_nm_by_polarisation": {"across c": 1.68, "along c": 1.54}, "birefringence_at_long_wavelengths": 0.057, "birefringence_at_589_nm": 0.14, "abbe_number": null, "onset_of_direct_absorption_at_1_per_μm_eV": 1.08, "onset_above_band_gap_eV": 0.01, "onset_of_direct_absorption_at_10_per_μm_eV": 1.08, "direct_absorption_at_589_nm_per_μm": 0, "efficiency_of_an_ideal_solar_cell_0.5_μm_thick_by_direct_absorption_percent": 17.6}, "ground_state": {"method": "r²SCAN", "program": "dft", "energy_above_hull_meV_per_atom": 56, "magnetic_order": "antiferromagnetic"}, "notes_on_the_results": {"notes": ["Every transition is moved up by 0.65 eV, which makes the least direct gap 1.08 eV, as in HSE06. That is also its band gap, to within 0.02 eV.", "The transition across r²SCAN's least direct gap is weak: its Kane energy 2|p|²/m is 0.10 eV, as a mean over polarisations (0.00 across c and 0.28 along c). No transition at that point up to 3.0 eV higher has a mean Kane energy of 1 eV. But absorption is strong just above that gap, so the transition across the least direct gap doesn't describe the edge.", "Up to 8 eV, the mean ε₂, smoothed by 0.1 eV, has 5 peaks, of which the lowest in energy and the most prominent are 7.3 at 1.3 eV, 0.77 at 4.1 eV, 2.6 at 5.7 eV and 0.82 at 7.1 eV.", "The mean index rises by 0.2997 from 656 to 486 nm, for an Abbe number of 2.1, which doesn't count, since the crystal absorbs at or near those wavelengths.", "Sunlight (AM1.5G) offers 45.1 mA/cm² above the band gap of 1.06 eV, of which a film 500 nm thick on a mirror, with no reflection at its front, absorbs 25.3. With only the radiative loss of a perfect absorber with that gap, a film's efficiency would be 17.6%. That is as uncertain as the absorption near the edge.", "The shift exceeds the gap that it corrects, so the strength of the absorption near the edge is uncertain. Where that absorption is strong, the index is uncertain too, even at long wavelengths. In a magnet one shift for all transitions is crude, and those within an ion's own shell, which colour many such crystals, are missing. Local fields, which are strong in a molecule or a molecular ion, would lower the index most along its bonds, and can halve the birefringence.", "The remaining notes are on the crystal's structure and ground state.", "In r²SCAN, a gap as narrow as this crystal's is often half the real one, or less.", "By the formula's charges, its Sn has a partly filled s shell, so in the real crystal those ions may split into two valences, and have no moments. In our tests the lowest forms of BaBiO₃, SrBiO₃ and BiO₂ had two Bi sites and no moments."]}, "run_times": {"this_property": ["HSE06 single point with band energies (80 atoms, 16 k-points, bands at 3 k-points, spin-polarised): 3.0 min on 32 vCPUs (AMD EPYC).", "r²SCAN single point with independent-particle optics (80 atoms, 4×4×4 k-mesh, 396 bands, k·p interpolation between the k-points, spin-polarised): 2.3 min on 16 vCPUs (AMD EPYC).", "r²SCAN single point with independent-particle optics (80 atoms, 4×4×4 k-mesh, 1 k-point for the optics, 87 empty bands, spin-polarised): 2.1 min on 16 vCPUs (AMD EPYC).", "Together these used 2.8 vCPU-hours."]}}